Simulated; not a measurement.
{"formula": "HfAu4In", "space_group": "C2/m", "property": "Bader charges", "method": {"name": "r²SCAN, with Bader's analysis of the density", "program": "our DFT code", "known_error": "In our tests on over 100 crystals, our DFT code's and VASP's mean charges of an element differed by 0.01 e in the median, and by about 0.3 e at most, in perchlorates, where our DFT code's match a calculation with all the electrons."}, "notes": ["A Bader charge is not an oxidation state: in a salt it's usually smaller, and in an alloy it also counts how the atoms share the space.", "Our own script averages the atoms' charges, and gives any maximum of the density on a bond between two like atoms of a non-metal or metalloid to those atoms.", "Electrons between the atoms, as in an electride, count as an atom's unless the density has a maximum there.", "The values leave out spin–orbit coupling."], "values": {"mean_charges_e": {"Hf": 1.93, "Au": -0.69, "In": 0.84}, "mean_basin_volumes_Å3": {"Hf": 12.8, "Au": 20.9, "In": 16.2}}, "structure": {"cell": {"a": 9.301, "b": 3.668, "c": 7.086, "beta": 111.56}, "sites": [["Hf", "2a", 0, 0, 0], ["Au", "4i", 0.3356, 0, 0.1577], ["Au", "4i", 0.3339, 0, 0.677], ["In", "2c", 0, 0, 0.5]], "relaxed_in": "r²SCAN", "starting_structure": "a calculated one from the Alexandria database"}, "ground_state": {"method": "r²SCAN", "program": "our DFT code", "energy_above_hull_meV_per_atom": 9, "magnetic_order": "none"}, "run_times": {"this_property": ["Our DFT code, r²SCAN single point with Bader charges (6 atoms, 810 k-points): 42 s on 4 vCPUs (AMD EPYC)."]}}